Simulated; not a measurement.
{"formula": "GdCuIn", "space_group": "P-62m", "property": "Mössbauer parameters", "of": {"nucleus": "155Gd"}, "method": {"name": "r²SCAN", "program": "dft", "known_error": "In our tests its isomer shifts missed 17 measured ones by 0.02 mm/s on average, of a range of 0.7."}, "notes": ["The parameters are for atoms at rest. Velocities are for the γ ray of 86.5 keV. The coupling is eQVzz, for the ground level's tabulated quadrupole moment Q of +1270 mb (Stone, IAEA, INDC(NDS)-0833, 2021).", "The isomer shift is against a source in SmPd₃, from the density at the nucleus by a straight line that is fitted to the measured shifts of 17 sites. Thirteen of those sites are in closely related silicides, and none is in an oxide. In our tests on three metals, Vzz was 0.4 to 1.6 times the measured one.", "Spin–orbit coupling is left out, which can move the gradients at and beside Gd and In. In our tests it moved some heavy elements' by next to nothing, and Bi's in Bi₂Se₃ by over half.", "The gradients are those of the magnetic state, whose order, uneven filling of the orbitals or slight distortion can give a site a gradient or an asymmetry that the structure's symmetry forbids.", "The remaining notes are on the crystal's structure and ground state.", "r²SCAN can choose the wrong magnetic order in a metal."], "structure": {"cell": {"a": 7.242, "c": 4.227}, "sites": [["Gd", "3f", 0.4136, 0, 0], ["Cu", "1a", 0, 0, 0], ["Cu", "2d", "1/3", "2/3", 0.5], ["In", "3g", 0.7511, 0, 0.5]], "relaxed_in": "r²SCAN", "starting_structure": "a calculated one from the Open Quantum Materials Database"}, "values": {"sites": {"Gd": {"isomer_shift_mm_per_s": 0.4, "quadrupole_coupling_mm_per_s": 1.65, "Vzz_1e21_V_per_m2": 3.74, "asymmetry": 0.41, "Vzz_axis": "at right angles to c (towards a neighbouring Cu)"}}}, "ground_state": {"method": "r²SCAN", "program": "dft", "energy_above_hull_meV_per_atom": 0, "magnetic_order": "ferromagnetic"}, "notes_on_the_results": {"notes": ["No hyperfine field is given, since in our tests at Eu and Gd its contact part was 3 to 8 times the whole measured field."]}, "run_times": {"this_property": ["r²SCAN single point with electric field gradients, 2 runs (9 atoms, spin-polarised): 71 s (1,215 k-points) and 2.4 min (2,736 k-points) on 16 vCPUs (AMD EPYC)."]}}